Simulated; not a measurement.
{"formula": "Cs2K3AuP2", "space_group": "P6_3/mmc", "property": "spin–orbit splittings at the band edges", "method": {"name": "r²SCAN with spin–orbit coupling", "program": "dft", "known_error": "In our tests on 11 semiconductors with no atom heavier than tellurium, r²SCAN's split-off energies were typically 5% under the measured ones (in Carrier and Wei, arXiv:cond-mat/0403409), while its gaps are usually too narrow, and its spin splittings have had only one test against measurement (Sakano et al., arXiv:1205.3005)."}, "notes": ["The bands, and so the gap, were made self-consistent with spin–orbit coupling, with no atom moved.", "The crystal has an inversion, which with time reversal keeps every level twofold, so no band's spins are split."], "caution": "The crystal's structure or ground state is in some doubt; see the notes after the results.", "values": {"r²SCAN_gap_without_the_coupling_eV": 0.7, "r²SCAN_gap_with_the_coupling_eV": 0.69, "valence_top_at": "M", "conduction_bottom_at": "Γ", "valence_spin_splitting_meV": 0, "valence_spin_splitting_coefficient_α_eV_Å": 0, "conduction_spin_splitting_meV": 0, "conduction_spin_splitting_coefficient_α_eV_Å": 0}, "structure": {"cell": {"a": 5.679, "c": 20.013}, "sites": [["Cs", "4f", "1/3", "2/3", 0.0496], ["K", "2c", "1/3", "2/3", 0.25], ["K", "4e", 0, 0, 0.1554], ["Au", "2d", "1/3", "2/3", 0.75], ["P", "4f", "1/3", "2/3", 0.6311]], "relaxed_in": "r²SCAN+rVV10", "starting_structure": "a calculated one, made by putting other elements into a structure from the Materials Project or the Crystallography Open Database and relaxing it with the learned potential PET-OMat"}, "ground_state": {"method": "r²SCAN+rVV10", "program": "dft", "energy_above_hull_meV_per_atom": 0, "magnetic_order": "none"}, "notes_on_the_results": {"notes": ["Without the coupling, neither edge is a threefold level that lies clear of the other bands, so no split-off energy is given.", "The remaining notes are on the crystal's structure and ground state.", "At its size, the gap in r²SCAN+rVV10 is typically 20 to 40% too narrow, by our tests, and can be under half the real one."]}, "run_times": {"this_property": ["r²SCAN single point, 2 runs (16 atoms): 12 s (32 k-points) and 26 s (98 k-points) on 4 vCPUs (Intel Xeon).", "r²SCAN single point with band energies (16 atoms, 72 k-points, bands at 47 k-points): 11 s on 16 vCPUs (AMD EPYC).", "r²SCAN single point with band energies (16 atoms, 72 k-points, bands at 8 k-points): 22 s on 4 vCPUs (Intel Xeon).", "r²SCAN+SOC single point with band energies (16 atoms, 50 k-points, with a search for the band edges over many further k-points): 14 s on 16 vCPUs (Intel Xeon).", "Together these used 11 vCPU-minutes."]}}